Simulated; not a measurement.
{"formula": "LaNi3", "space_group": "R-3m", "property": "pair of antisites", "of": {"defect": "La and Ni on each other's sites", "charge": 0}, "method": {"name": "r²SCAN supercell, relaxed in a fixed cell", "program": "dft", "known_error": "It wasn't checked against measurement; in our tests larger cells changed it by up to 0.52 eV, and may change it by more where the two atoms aren't neighbours or leave their sites."}, "notes": ["Two nearby atoms of unlike elements, from among La and Ni, were exchanged in a ferromagnetic supercell of 48 atoms that repeats every 10.0 Å, and all atoms were relaxed in the fixed cell.", "An element's sites are numbered in the order in which the structure lists them."], "caution": "The crystal's structure or ground state is in some doubt; see the notes after the results.", "structure": {"cell": {"a": 5.013, "c": 24.851}, "sites": [["La", "3a", 0, 0, 0], ["La", "6c", 0, 0, 0.1378], ["Ni", "3b", 0, 0, 0.5], ["Ni", "6c", 0, 0, 0.3324], ["Ni", "18h", 0.1674, 0.8326, 0.2533]], "relaxed_in": "r²SCAN", "starting_structure": "a measured one from the Crystallography Open Database"}, "values": {"energy_to_exchange_two_nearby_atoms_eV": 1.61}, "ground_state": {"method": "r²SCAN", "program": "dft", "energy_above_hull_meV_per_atom": 7, "magnetic_order": "ferromagnetic", "kind_of_order_is_decided_in_this_method": false}, "notes_on_the_results": {"notes": ["The cheapest pair that stays exchanged is La2–Ni2 (4.50 Å), whose exchange takes 1.61 eV.", "The mean distance to the atoms that were nearest to each site goes from 3.04 to 3.04 Å with Ni on La2's site (3 La and 12 Ni, which end at 2.53 to 3.83 Å) and from 2.46 to 2.66 Å with La on Ni2's site (6 Ni). Those atoms are each site's nearest before the swap, and needn't be so afterwards. The distances that shorten by 0.4 Å or more, to under 3.6 Å, are 1 La–Ni from 3.43 to 2.78 Å and 2 La–Ni from 3.22 to 2.80 Å.", "It changes the crystal's net moment by −1.48 μB.", "A learned potential (PET-OMat) gave DFT its first guesses, and found no other low minimum by pushing the atoms around this pair, leaving aside any in which it goes back. Also relaxed: La2–Ni2 (4.47 Å), 0.06 eV higher; La2–Ni2 (4.84 Å), 0.32 eV higher; La2–Ni3 (2.89 Å), 0.80 eV higher; La1–Ni2 (5.79 Å), 1.03 eV higher; La2–Ni1 (2.98 Å), 1.10 eV higher; La1–Ni3 (4.78 Å), 1.69 eV higher. Part of that comparison is only on the relaxation's coarser k-points. La1–Ni2 (2.89 Å) and La1–Ni3 (3.20 Å) don't count, since on relaxing one of the two atoms goes back to its own site. Further pairs were relaxed only with that potential, which puts La2–Ni3 (3.22 Å), La1–Ni3 (4.77 Å) and La1–Ni1 (5.05 Å) higher, though it can misrank them.", "The remaining notes are on the crystal's structure and ground state.", "The magnetic order is undecided, since the lowest states are too close to rank with confidence. DFT often gives a metal weak moments that the real one lacks, so this one's may not be real."]}, "run_times": {"this_property": ["The learned potential PET-OMat, relaxations of a supercell with an antisite pair, 2 runs (48 atoms): 28 s (9 defect positions) and 53 s (3 defect positions) on 16 vCPUs (AMD EPYC).", "r²SCAN relaxation in a fixed cell, 12 runs (48 atoms, 3×3×3 k-mesh, spin-polarised): from 44 s (5 steps) to 19 min (16 steps) on 16 vCPUs, summing to 57 min.", "r²SCAN single point, 24 runs (spin-polarised): from 14 s (12 atoms, 864 k-points) to 15 min (48 atoms, 6×6×6 k-mesh) on 16 vCPUs, summing to 83 min.", "r²SCAN single point (12 atoms, 108 k-points, spin-polarised): 25 s on 4 vCPUs (Intel Xeon).", "Together these used 38 vCPU-hours.", "Its runs, timed or not, include those on the perfect crystal."]}}